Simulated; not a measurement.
{"formula": "HfTiI6", "space_group": "C2/m", "property": "magnetic ground state among collinear orders", "method": {"name": "r²SCAN+U+rVV10 (U = 1.4 eV on Ti)", "program": "dft", "known_error": "On oxides and halides with a U in our tests, it told rightly whether a magnet has a net moment or is an antiferromagnet in 158 of 184, missed measured ordered moments by 0.3 μB on average, and gave an order to 10 of 11 that really have none. Its competing phases and elements may have used any of our builds. Put on one zero, their energies agreed within 0.13 meV per atom in nine of ten, but about one magnetic run in fifty ended in another state."}, "notes": ["The moments are spins alone, and a site's is that within a sphere whose radius is about 0.4 of its atom's shortest bond.", "The values with spin–orbit coupling rest on a further run, with no atom moved and the spins started along c. All the others leave it out.", "In our tests on five chlorides and bromides, the gap in r²SCAN with a U was up to 1.5 eV too narrow.", "With a U, an order of the d orbitals can distort a crystal far more than it really does."], "caution": "Some of these results are doubtful; see the notes after them.", "values": {"magnetic_order": "antiferromagnetic", "kind_of_order_is_decided_in_this_method": true, "net_moment_μB_per_formula_unit": 0.0, "site_moments_μB": {"Ti": [1.52, -1.52]}, "with_spin_orbit": {"sizes_of_spin_moments_μB": {"Ti": 1.53}}, "without_it_on_the_same_k_points": {"sizes_of_spin_moments_μB": {"Ti": 1.52}}, "list_of_orders": [{"order": "the ground state's order (spins opposed in all of the Ti–Ti pairs at 6.81 Å and none at 7.21 Å)", "energy_meV_per_magnetic_atom": -41}, {"order": "spins opposed in all of the Ti–Ti pairs at 6.81 Å and 2/3 at 7.21 Å", "energy_meV_per_magnetic_atom": -40}, {"order": "spins opposed in none of the Ti–Ti pairs at 6.81 Å and 2/3 at 7.21 Å", "energy_meV_per_magnetic_atom": -0.3}, {"order": "parallel spins", "energy_meV_per_magnetic_atom": 0}]}, "structure": {"cell": {"a": 7.21, "b": 12.49, "c": 6.774, "beta": 90.23}, "sites": [["Hf", "2a", 0, 0, 0], ["Ti", "2c", 0, 0, 0.5], ["I", "4i", 0.3216, 0, 0.2439], ["I", "8j", 0.1589, 0.161, 0.7541]], "relaxed_in": "r²SCAN+U+rVV10 (U = 1.4 eV on Ti)", "starting_structure": "a calculated one from the Open Quantum Materials Database"}, "ground_state": {"method": "r²SCAN+U+rVV10", "program": "dft", "energy_above_hull_meV_per_atom": 0}, "notes_on_the_results": {"notes": ["By their coarse meshes of k-points, the list's energies can be several meV off.", "The crystal's structure is within 0.1 Å of space group P-31m.", "The crystal's relaxation began in space group P-31m with 8 atoms in the primitive cell, and didn't keep that symmetry.", "Spins are opposed in all of the Ti–Ti pairs at 6.77 Å and in none at 7.21 Å. The spins form alternating (001) layers, 6.8 Å apart. With its spins parallel, the net moment is 2.00 μB per formula unit, which counts the spin outside the spheres too.", "This is the lowest state found from seven collinear starts. The list's distances and energies, per Ti, are from rougher runs with fewer k-points, on the structure relaxed from parallel spins. With the two compared states relaxed and with the full k-points, this state lies 42 meV per Ti below parallel spins. The list leaves out the state without moments, which lies at +773.", "The electrons with a U may settle in several states, and this is the lowest that a search found in this cell. The orbitals with a U have less symmetry than the starting structure, and the atoms were free to follow. A run that starts from free atoms' orbitals, with high parallel spins, ends instead in a metal. That lies 53 meV per atom above the lowest state that a search of the orbitals finds, with both on a starting guess that a learned potential had relaxed and DFT hadn't."]}}